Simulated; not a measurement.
{"material": "amorphous SiO₂/largely crystalline HfO₂ with an oxide layer of 75% Ta and 25% Cs", "family": "dipole layers between amorphous silica and largely crystalline hafnia", "design": {"dopant": "Ta", "codopant": "Cs", "share": 25}, "added_cations_1e14_per_cm2": {"Cs": 1.81, "Ta": 5.44}, "method": "Learned potentials made this structure. NEP89 quenched the two films, and PET-MAD relaxed them, and then, with every mass set to 25 u, melted the middle of the stack at 5000 K, held it at 3200 K for 4.5 ps, cooled it to 1400 K in 9 ps and then to 100 K, and relaxed it. r²SCAN at 500 eV (PAW, Γ point, dipole correction) then relaxed it for up to 12 steps, towards 0.12 eV/Å. Atoms tagged 0 stayed where the potentials put them, and those tagged 2 moved as one body. The undoped stacks' and crystalline oxides' values were calculated beforehand in the DFT code, with the same PAW files. A threshold shift is the vacuum step of a blank, which is the same stack with a layer of HfO₂, less this stack's.", "check_against_measurements": "This method missed its check: for six elements, differences between mean shifts were 0.32 V off, where 0.25 was allowed and predicting no change gives 0.44. That supports a large change's direction, and not its size. The other quantities are unchecked. No measured shift was compared for Cs.", "limits": "There is no silicon channel, gate metal or fixed charge, and the layer was put at the interface by hand. The potentials have no explicit long-range electrostatics. PET-MAD's energies favour large dipoles more than r²SCAN's do, so it probably exaggerates differences between layers. The slab's free faces can set its gap. The melt's height is fixed by an assumed volume for each oxide, which the added thickness mostly repeats.", "note": "This is one small glass. Its step scatters from glass to glass by 0.6 to 1.2 V, depending on the layer, so only the mean of many is a prediction. A state's shares are as the DFT code divides it among the atoms, and another division would give other shares.", "zero_of_the_shifts": "The blank only adds HfO₂ to HfO₂, which should shift nothing, yet its vacuum step lies 0.26 ± 0.05 V from that of the stack with no layer, for an unknown cause. So the zero of these shifts is unsure by about that much, and those from the blank were mostly more negative than the measured ones.", "threshold_shift_of_all_cells_V": {"mean": -0.837, "standard_error": 0.093, "cells": 128, "mean_from_the_stack_with_no_layer": -0.572}, "r2SCAN": {"vacuum_step_hafnia_less_silica_eV": 0.07, "slab_gap_eV": 3.844, "highest_filled_state_shares": {"Si": 0.0, "O": 0.96, "Hf": 0.04, "Ta": 0.0, "Cs": 0.0}, "lowest_empty_state_shares": {"Si": 0.0, "O": 0.34, "Hf": 0.13, "Ta": 0.52, "Cs": 0.01}, "threshold_shift_V": -1.764, "largest_force_left_eV_per_angstrom": 0.079, "dopants": {"Cs": {"effective_coordination_number": 6.93, "oxygen_bond_angstrom": 3.035, "share_of_its_oxygens_on_Si": 0.59, "share_of_its_oxygens_on_Hf": 0.35}, "Ta": {"effective_coordination_number": 5.5, "oxygen_bond_angstrom": 1.962, "share_of_its_oxygens_on_Si": 0.29, "share_of_its_oxygens_on_Hf": 0.61}}, "Si_O_Si_bridges": 44, "oxygens_on_one_Si": 8, "O_O_bonds": 0}, "structure_from_the_learned_potentials": {"cell_angstrom": [10.5, 10.5, 30.0], "elements": "Si O O O O O Si O O O O O Si Si O Si O O O Si O O O Si O Si Si Si O O Si Si O Si Si Si O O O Si Si O Si O O Si O O O O O Si O Si O O O O Si O Si O Si O O O O O O O O O O O O O O O Hf Hf O O O O O Hf Hf Hf Hf O O O O O O O Hf O Hf Hf O Hf O Hf Hf O O O O O Hf O O O O O O Hf O O O Hf O O Hf Hf O Hf O O Hf O Hf Hf O Hf O O O O O O Hf Hf O O O O Ta O O O O O O Ta Ta Ta O O Ta O Cs O O O Ta Cs", "tags": "110111110011111110000100100001110110001000001000001010101010001011100111111222121221212111212211212222212221112112122112121111122212212211122211111111111111111111111111", "positions_angstrom": [[9.323, 2.606, 11.459], [1.668, 5.947, 13.624], [5.498, 1.942, 7.85], [5.503, 7.494, 11.815], [7.857, 2.0, 11.772], [3.631, 7.846, 9.951], [2.519, 6.746, 9.551], [1.816, 1.609, 14.22], [8.62, 5.064, 6.751], [3.021, 6.167, 8.057], [2.73, 0.516, 12.12], [9.096, 4.151, 11.092], [4.998, 8.394, 10.591], [6.904, 1.643, 13.057], [4.223, 5.416, 12.748], [8.283, 6.835, 13.584], [6.54, 5.105, 11.368], [2.45, 4.68, 5.848], [6.457, 4.384, 8.079], [3.416, 8.642, 6.312], [3.221, 0.674, 7.49], [8.179, 5.871, 9.357], [1.993, 8.897, 7.108], [6.089, 3.212, 7.028], [4.729, 2.359, 16.072], [8.752, 9.887, 7.373], [2.376, 6.126, 6.542], [6.188, 8.374, 7.863], [5.011, 3.895, 6.025], [3.947, 1.584, 10.003], [2.592, 5.283, 12.469], [4.193, 0.809, 11.453], [9.232, 0.253, 6.073], [8.09, 5.4, 10.917], [1.105, 2.852, 13.443], [0.744, 7.982, 7.634], [3.233, 3.182, 7.843], [9.786, 8.64, 7.545], [1.101, 7.52, 9.18], [7.53, 5.58, 7.867], [8.826, 3.444, 6.652], [0.48, 1.343, 7.691], [0.002, 1.269, 6.131], [3.533, 9.895, 5.281], [2.349, 5.795, 10.876], [3.462, 3.5, 6.244], [7.404, 2.807, 6.18], [4.726, 8.61, 7.245], [8.807, 0.345, 8.692], [3.287, 2.171, 5.337], [6.724, 6.246, 13.727], [3.953, 1.818, 8.392], [0.218, 10.211, 13.303], [2.821, 0.724, 5.884], [2.177, 3.695, 12.554], [9.991, 2.781, 5.724], [5.346, 1.458, 12.454], [9.069, 2.975, 8.194], [5.703, 6.015, 12.454], [6.768, 6.92, 7.444], [9.789, 1.638, 8.751], [0.836, 6.633, 6.704], [1.764, 0.151, 13.435], [7.237, 9.408, 7.199], [4.846, 9.885, 11.105], [10.112, 1.83, 10.266], [10.419, 2.276, 12.542], [3.229, 7.18, 5.631], [1.272, 0.677, 5.37], [8.622, 6.533, 11.973], [6.817, 2.891, 14.152], [6.174, 8.458, 9.466], [1.294, 6.739, 16.297], [8.866, 5.507, 21.073], [10.103, 2.071, 18.419], [10.148, 5.473, 24.67], [2.091, 5.479, 24.709], [7.659, 3.731, 22.901], [0.322, 2.554, 16.633], [0.943, 0.224, 24.29], [8.953, 1.988, 20.997], [10.186, 3.723, 22.712], [2.092, 8.972, 24.709], [7.144, 2.112, 17.18], [4.893, 5.485, 24.651], [10.125, 0.33, 20.592], [3.524, 8.978, 23.174], [10.306, 3.745, 20.547], [2.415, 5.795, 19.616], [3.776, 7.364, 18.889], [4.894, 1.984, 24.652], [6.209, 9.627, 19.318], [10.185, 7.225, 22.713], [4.934, 7.23, 22.692], [0.978, 2.01, 20.936], [6.057, 4.953, 19.327], [8.776, 5.481, 23.197], [3.703, 5.202, 20.966], [8.776, 1.981, 23.196], [0.944, 7.226, 24.291], [7.662, 7.233, 22.901], [6.184, 0.233, 24.284], [4.893, 8.982, 24.648], [2.734, 9.066, 19.287], [0.945, 3.724, 24.291], [2.405, 0.225, 22.891], [4.933, 3.728, 22.696], [1.298, 7.652, 19.694], [8.839, 7.263, 18.911], [1.312, 0.058, 19.548], [6.186, 3.732, 24.284], [8.446, 8.397, 13.857], [10.272, 4.517, 16.819], [7.333, 5.483, 24.714], [3.692, 1.999, 21.04], [2.408, 3.728, 22.894], [10.149, 8.981, 24.668], [7.724, 8.895, 18.274], [6.292, 1.997, 20.18], [2.095, 1.974, 24.709], [3.974, 3.076, 18.857], [6.186, 7.232, 24.281], [3.738, 0.44, 19.061], [8.681, 3.913, 19.181], [4.678, 6.561, 17.277], [7.722, 5.535, 18.481], [5.022, 4.72, 16.32], [3.525, 1.977, 23.177], [7.336, 1.984, 24.719], [7.658, 0.234, 22.902], [5.053, 3.679, 20.491], [7.333, 8.984, 24.715], [3.524, 5.48, 23.176], [5.093, 0.234, 20.516], [2.405, 7.228, 22.889], [8.776, 8.983, 23.195], [9.349, 8.99, 21.095], [0.817, 5.509, 20.84], [2.111, 3.991, 15.794], [4.932, 0.231, 22.695], [10.153, 1.975, 24.665], [10.184, 0.221, 22.71], [10.027, 7.115, 20.642], [8.049, 1.98, 18.977], [2.146, 1.996, 17.46], [8.704, 0.041, 19.103], [9.347, 6.061, 14.54], [7.643, 0.427, 13.817], [9.228, 10.004, 14.891], [9.766, 1.162, 15.645], [0.153, 3.6, 14.504], [3.726, 9.24, 21.032], [8.11, 9.523, 16.43], [1.575, 3.776, 19.355], [3.165, 5.249, 17.813], [0.466, 5.383, 15.289], [6.44, 3.352, 15.965], [3.459, 3.482, 16.958], [6.555, 7.224, 17.672], [3.839, 7.575, 15.859], [2.319, 1.892, 19.519], [2.419, 9.394, 17.276], [9.206, 9.233, 11.079], [0.192, 9.005, 15.6], [7.532, 4.72, 16.671], [2.567, 9.513, 14.276], [2.034, 8.436, 15.804], [5.304, 10.083, 15.449]]}, "structure_after_r2SCAN": {"cell_angstrom": [10.5, 10.5, 30.0], "elements": "Si O O O O O Si O O O O O Si Si O Si O O O Si O O O Si O Si Si Si O O Si Si O Si Si Si O O O Si Si O Si O O Si O O O O O Si O Si O O O O Si O Si O Si O O O O O O O O O O O O O O O Hf Hf O O O O O Hf Hf Hf Hf O O O O O O O Hf O Hf Hf O Hf O Hf Hf O O O O O Hf O O O O O O Hf O O O Hf O O Hf Hf O Hf O O Hf O Hf Hf O Hf O O O O O O Hf Hf O O O O Ta O O O O O O Ta Ta Ta O O Ta O Cs O O O Ta Cs", "tags": "110111110011111110000100100001110110001000001000001010101010001011100111111222121221212111212211212222212221112112122112121111122212212211122211111111111111111111111111", "positions_angstrom": [[9.354, 2.681, 11.385], [1.743, 6.163, 13.53], [5.498, 1.942, 7.85], [5.468, 7.554, 11.773], [7.887, 2.044, 11.601], [3.635, 7.954, 9.875], [2.559, 6.806, 9.527], [1.823, 1.799, 14.173], [8.62, 5.064, 6.751], [3.021, 6.167, 8.057], [2.731, 0.761, 12.041], [9.13, 4.224, 11.018], [4.988, 8.481, 10.572], [6.958, 1.805, 12.932], [4.292, 5.468, 12.755], [8.343, 7.019, 13.496], [6.575, 5.19, 11.343], [2.45, 4.68, 5.848], [6.457, 4.384, 8.079], [3.416, 8.642, 6.312], [3.221, 0.674, 7.49], [8.2, 5.92, 9.322], [1.993, 8.897, 7.108], [6.089, 3.212, 7.028], [4.86, 2.678, 15.755], [8.752, 9.887, 7.373], [2.376, 6.126, 6.542], [6.188, 8.374, 7.863], [5.011, 3.895, 6.025], [3.982, 1.653, 9.983], [2.667, 5.407, 12.442], [4.226, 0.917, 11.435], [9.232, 0.253, 6.073], [8.122, 5.472, 10.886], [1.102, 3.04, 13.394], [0.744, 7.982, 7.634], [3.233, 3.182, 7.843], [9.786, 8.64, 7.545], [1.115, 7.536, 9.173], [7.53, 5.58, 7.867], [8.826, 3.444, 6.652], [0.48, 1.343, 7.691], [0.002, 1.269, 6.131], [3.533, 9.895, 5.281], [2.447, 5.88, 10.85], [3.462, 3.5, 6.244], [7.404, 2.807, 6.18], [4.726, 8.61, 7.245], [8.807, 0.345, 8.692], [3.287, 2.171, 5.337], [6.796, 6.393, 13.672], [3.953, 1.818, 8.392], [0.256, 10.429, 13.164], [2.821, 0.724, 5.884], [2.18, 3.849, 12.497], [9.991, 2.781, 5.724], [5.397, 1.575, 12.384], [9.069, 2.975, 8.194], [5.75, 6.105, 12.435], [6.768, 6.92, 7.444], [9.789, 1.638, 8.751], [0.836, 6.633, 6.704], [1.794, 0.361, 13.345], [7.237, 9.408, 7.199], [4.795, 9.952, 11.119], [10.189, 1.872, 10.241], [10.412, 2.441, 12.517], [3.229, 7.18, 5.631], [1.272, 0.677, 5.37], [8.668, 6.621, 11.902], [6.948, 3.16, 13.879], [6.173, 8.531, 9.458], [1.385, 6.967, 16.236], [9.019, 5.829, 20.767], [10.276, 2.347, 18.285], [10.314, 5.805, 24.376], [2.257, 5.811, 24.415], [7.825, 4.063, 22.607], [0.441, 2.768, 16.475], [1.109, 0.556, 23.996], [9.094, 2.304, 20.726], [10.351, 4.055, 22.418], [2.258, 9.304, 24.415], [7.259, 2.431, 16.933], [5.058, 5.817, 24.357], [10.278, 0.664, 20.291], [3.689, 9.31, 22.88], [10.458, 4.043, 20.249], [2.553, 6.105, 19.325], [3.921, 7.668, 18.612], [5.06, 2.316, 24.358], [6.369, 9.906, 19.126], [10.351, 7.557, 22.419], [5.1, 7.562, 22.398], [1.134, 2.33, 20.685], [6.186, 5.255, 19.008], [8.942, 5.813, 22.903], [3.85, 5.52, 20.659], [8.941, 2.313, 22.902], [1.109, 7.558, 23.997], [7.827, 7.565, 22.607], [6.35, 0.565, 23.99], [5.059, 9.314, 24.354], [2.894, 9.37, 19.026], [1.11, 4.056, 23.997], [2.571, 0.557, 22.597], [5.099, 4.06, 22.402], [1.459, 7.974, 19.43], [9.034, 7.534, 18.624], [1.496, 0.37, 19.311], [6.351, 4.064, 23.99], [8.498, 8.596, 13.665], [10.417, 4.743, 16.73], [7.499, 5.815, 24.42], [3.846, 2.323, 20.757], [2.573, 4.06, 22.6], [10.314, 9.313, 24.374], [7.888, 9.156, 18.111], [6.424, 2.312, 19.921], [2.261, 2.306, 24.415], [4.145, 3.359, 18.569], [6.351, 7.564, 23.987], [3.917, 0.734, 18.778], [8.789, 4.185, 18.91], [4.85, 6.832, 17.04], [7.891, 5.831, 18.218], [5.173, 5.007, 16.073], [3.69, 2.309, 22.883], [7.502, 2.316, 24.425], [7.823, 0.566, 22.608], [5.196, 4.01, 20.207], [7.499, 9.316, 24.421], [3.689, 5.812, 22.882], [5.242, 0.547, 20.257], [2.57, 7.56, 22.596], [8.941, 9.315, 22.901], [9.486, 9.314, 20.776], [0.966, 5.812, 20.544], [2.22, 4.275, 15.55], [5.098, 0.563, 22.402], [10.319, 2.307, 24.371], [10.349, 0.553, 22.416], [10.196, 7.432, 20.363], [8.14, 2.274, 18.755], [2.296, 2.277, 17.218], [8.839, 0.363, 18.81], [9.443, 6.306, 14.45], [7.68, 0.638, 13.765], [9.29, 10.208, 14.749], [9.875, 1.331, 15.543], [0.157, 3.818, 14.433], [3.878, 9.554, 20.757], [8.187, 9.741, 16.251], [1.743, 4.068, 19.081], [3.332, 5.529, 17.546], [0.565, 5.625, 15.202], [6.589, 3.663, 15.697], [3.601, 3.768, 16.692], [6.711, 7.522, 17.452], [3.934, 7.808, 15.639], [2.482, 2.196, 19.272], [2.515, 9.699, 17.02], [9.649, 9.149, 10.964], [0.261, 9.171, 15.41], [7.685, 5.028, 16.396], [2.634, 9.697, 14.085], [2.121, 8.638, 15.629], [5.338, 10.415, 15.584]]}, "run_times": ["melt and quench of 2 cells with the learned potential PET-MAD, 64 runs (168 atoms): 2,110 to 6,771 s each on 4 vCPUs (AMD EPYC, Intel Xeon).", "r²SCAN relaxation, 128 runs (168 atoms): 144 to 1,174 s each on 16 vCPUs (AMD EPYC, Intel Xeon).", "HSE06 single point, 4 runs (168 atoms): 467 to 1,101 s each on 16 vCPUs (AMD EPYC)."]}